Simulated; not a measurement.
{"material": "AgTaO₃/Ba₀.₅Sr₀.₅TiO₃ on GdScO₃(001)", "family": "junctions of perovskite oxides", "design": {"substrate": "GdScO3", "face": "001", "first": "AgTaO3", "second": "Ba0.5Sr0.5TiO3"}, "junction": "AgTaO₃/Ba₀.₅Sr₀.₅TiO₃ on GdScO₃(001)", "structure": "perovskite", "substrate": "GdScO₃", "face": "(001)", "method": {"program": "dft", "version": "0.2.0 for most permittivities and relaxations of superlattices", "settings": "PAW at 520 eV. Each layer is relaxed in r²SCAN as a strained bulk crystal. Its band edges are those of a dielectric-dependent hybrid, which is PBE0 with its share of exact exchange set once to the inverse of the layer's electronic permittivity in r²SCAN. r²SCAN adds the shifts from a finer k-mesh and from spin–orbit coupling. The potentials at the atoms of an r²SCAN superlattice line up the two layers, whose middles are held while the interfaces relax, and the barriers are the mean of its two interfaces'."}, "check_against_measurements": {"summary": "The barrier for holes was compared with five measured junctions (Schafranek et al., 2011; Treske et al., 2015; Baniecki et al., 2017; Kim et al., 2019; Hoffmann et al., 2026), which are too few for a verdict. Two of the five are photoemission values that their authors think 0.3 and 0.4 eV too small, and two more junctions were left out since laboratories disagree. Its mean error was 0.58 eV in a value, more than the measured values' mean size of 0.34 eV, and 0.43 eV in a change between two junctions, which beats predicting no change (0.73 eV) only through one of the five. Two barriers calculated as 1.1 eV were measured as 0.16 and 0.30 eV, and one calculated as −0.54 eV as 0.15 eV. HSE06, which hadn't been chosen beforehand, did better on the same five, with 0.37 eV in a value and 0.16 eV in a change. The barrier for electrons did worse than predicting no change, with a mean error of 1.2 eV on six junctions, whose values were derived from valence offsets and gaps, or from tunnelling fits that their authors call underestimates (Kim et al., 2017 and 2019; Cho et al., 2021). Alloys and the gaps are unchecked.", "properties": {"barrier for holes": {"bar": "missed, with too few cases, an error in a change of 0.43 eV, against a bar of 0.35 and 0.73 for predicting no change, and an error in a value of 0.58 eV, against a bar of 0.17", "least_change_taken_as_resolved": "0.75 eV"}}, "failed": {"barrier for electrons": "an error in a change of 0.83 eV, against a bar of 0.13 and 0.27 for predicting no change"}}, "warnings": "An alloy is one small ordered cell, the interfaces are undoped, and the atoms don't vibrate. Whether a layer could be grown, or would relax its strain, separate or take another structure, is untested. Each bulk layer keeps a centre of inversion, so a ferroelectric is calculated unpolarised. The superlattice's free planes can polarise. In five junctions with a titanate, barring their moves in the plane changed the r²SCAN line-up by up to 0.05 eV. Relaxed in the DFT code's r²SCAN, eleven alloys' lattice constants lay from 0.1% below to 0.8% above the interpolated ones, so an alloy's strains can be out by that much. Two B cations in equal amounts are in rock-salt order, whose gap may be far from a random alloy's. The layers share an AO plane at one interface and a BO₂ plane at the other, and the barriers are the mean of the two. Those planes leave no charge even where the cations' valences differ, so any electron gas is left out.", "definitions": "The barrier for electrons is the second layer's conduction edge less the first's, and that for holes is the first's valence edge less the second's. Of the four methods, the last is the result, and the only one that the check against measurements speaks of. The substrate only sets the lattice in the plane. Strain is positive under tension, against a lattice that in an alloy is interpolated linearly between calculated ones.", "barriers_from_the_first_layer_into_the_second_eV": {"r²SCAN": {"electrons": -0.319, "holes": 0.222}, "HSE06": {"electrons": -0.246, "holes": 0.106}, "dielectric-dependent hybrid": {"electrons": -0.284, "holes": 0.168}, "that hybrid with spin–orbit coupling": {"electrons": -0.274, "holes": 0.267}}, "calculated_alignment": "staggered (type II)", "layers": [{"material": "AgTaO₃", "is_an_ordered_model_of_an_alloy": false, "strains_along_the_cell_vectors_in_the_plane_percent": [0.85, 0.85], "principal_strains_in_the_plane_percent": [0.85, 0.85], "strain_along_the_growth_percent": -0.47, "mean_bonds_A": {"Ta–O": 1.995}, "mean_B_O_B_angles_degrees": {"in the plane": 163.7, "across the plane": 160.3}, "electronic_permittivity_r2scan": 5.93, "share_of_exact_exchange": 0.169, "orbitals_of_the_edges_r2scan": {"valence": {"O 2p": 0.445, "Ag 4d": 0.551}, "conduction": {"Ta 5d": 1.0}}, "gap_eV": {"r²SCAN": 2.294, "HSE06": 3.4, "dielectric-dependent hybrid": 3.402, "that hybrid with spin–orbit coupling": 3.28}, "structure_before_relaxing_A": {"symbols": ["O", "O", "O", "O", "O", "O", "O", "O", "O", "O", "O", "O", "Ta", "Ta", "Ta", "Ta", "Ag", "Ag", "Ag", "Ag"], "cell": [[5.601, 0.0, 0.0], [0.0, 5.601, 0.0], [0.0, 0.0, 7.81439]], "positions": [[1.260225, 1.540275, -0.195373], [4.060725, 1.260225, 0.195373], [1.540275, 4.340775, -0.195373], [4.340775, 4.060725, 0.195373], [0.280031, 0.0, 1.953597], [2.520469, 2.8005, 1.953597], [1.540275, 1.260225, 4.102568], [4.340775, 1.540275, 3.711822], [1.260225, 4.060725, 4.102568], [4.060725, 4.340775, 3.711822], [-0.280031, 0.0, 5.860792], [3.080531, 2.8005, 5.860792], [0.0, 0.0, 0.0], [2.8005, 2.8005, 0.0], [0.0, 0.0, 3.907195], [2.8005, 2.8005, 3.907195], [2.8005, 0.0, 1.953597], [0.0, 2.8005, 1.953597], [2.8005, 0.0, 5.860792], [0.0, 2.8005, 5.860792]]}, "structure_after_relaxing_A": {"symbols": ["O", "O", "O", "O", "O", "O", "O", "O", "O", "O", "O", "O", "Ta", "Ta", "Ta", "Ta", "Ag", "Ag", "Ag", "Ag"], "cell": [[5.601, 0.0, 0.0], [0.0, 5.601, 0.0], [0.0, 0.1029, 7.816765]], "positions": [[1.288426, 1.613581, 7.580333], [4.088926, 1.289819, 0.236432], [1.512074, 4.414081, 7.580333], [4.312574, 4.090319, 0.236432], [0.339712, 0.025725, 1.954191], [2.460788, 2.826225, 1.954191], [1.512074, 1.341269, 4.144815], [4.312574, 1.562131, 3.671951], [1.288426, 4.141769, 4.144815], [4.088926, 4.362631, 3.671951], [5.261288, 0.077175, 5.862574], [3.140212, 2.877675, 5.862574], [0.0, 0.0, -0.0], [2.8005, 2.8005, -0.0], [0.0, 0.05145, 3.908383], [2.8005, 2.85195, 3.908383], [2.805742, 0.025725, 1.954191], [-0.005242, 2.826225, 1.954191], [2.795258, 0.077175, 5.862574], [0.005242, 2.877675, 5.862574]]}}, {"material": "Ba₀.₅Sr₀.₅TiO₃", "is_an_ordered_model_of_an_alloy": true, "strains_along_the_cell_vectors_in_the_plane_percent": [0.27, 0.27], "principal_strains_in_the_plane_percent": [0.27, 0.27], "strain_along_the_growth_percent": -0.2, "mean_bonds_A": {"Ti–O": 1.977}, "mean_B_O_B_angles_degrees": {"in the plane": 178.2, "across the plane": 180.0}, "electronic_permittivity_r2scan": 5.85, "share_of_exact_exchange": 0.171, "orbitals_of_the_edges_r2scan": {"valence": {"O 2p": 1.0}, "conduction": {"Ti 3d": 0.999}}, "gap_eV": {"r²SCAN": 2.197, "HSE06": 3.26, "dielectric-dependent hybrid": 3.286, "that hybrid with spin–orbit coupling": 3.273}, "structure_before_relaxing_A": {"symbols": ["O", "O", "O", "O", "O", "O", "O", "O", "O", "O", "O", "O", "Ti", "Ti", "Ti", "Ti", "Ba", "Sr", "Ba", "Sr"], "cell": [[5.601, 0.0, 0.0], [0.0, 5.601, 0.0], [0.0, 0.0, 7.887299]], "positions": [[1.260225, 1.540275, -0.197177], [4.060725, 1.260225, 0.197177], [1.540275, 4.340775, -0.197177], [4.340775, 4.060725, 0.197177], [0.280057, 0.0, 1.971825], [2.520443, 2.8005, 1.971825], [1.260225, 1.540275, 4.140827], [4.060725, 1.260225, 3.746472], [1.540275, 4.340775, 4.140827], [4.340775, 4.060725, 3.746472], [-0.280057, 0.0, 5.915474], [3.080557, 2.8005, 5.915474], [0.0, 0.0, 0.0], [2.8005, 2.8005, 0.0], [0.0, 0.0, 3.94365], [2.8005, 2.8005, 3.94365], [2.8005, 0.0, 1.971825], [0.0, 2.8005, 1.971825], [2.8005, 0.0, 5.915474], [0.0, 2.8005, 5.915474]]}, "structure_after_relaxing_A": {"symbols": ["O", "O", "O", "O", "O", "O", "O", "O", "O", "O", "O", "O", "Ti", "Ti", "Ti", "Ti", "Ba", "Sr", "Ba", "Sr"], "cell": [[5.601, 0.0, 0.0], [0.0, 5.601, 0.0], [0.0, 0.0, 7.884358]], "positions": [[1.378511, 1.421992, 7.884237], [4.222623, 1.422123, 0.000272], [1.378377, 4.178877, 7.884086], [4.222489, 4.179008, 0.000121], [0.000246, -0.000148, 1.97109], [2.800159, 2.800603, 1.97109], [1.378511, 1.421992, 3.9423], [4.222623, 1.422123, 3.941907], [1.378377, 4.178877, 3.942451], [4.222489, 4.179008, 3.942058], [5.600754, 0.000148, 5.913269], [2.800841, 2.800397, 5.913269], [0.0, -0.0, 0.0], [2.8005, 2.8005, 0.0], [0.0, -0.0, 3.942179], [2.8005, 2.8005, 3.942179], [2.800524, 2e-06, 1.97109], [4.8e-05, 2.800499, 1.97109], [2.800476, -2e-06, 5.913269], [-4.8e-05, 2.800501, 5.913269]]}}], "superlattice": {"thicknesses_A": {"AgTaO₃": 21.5, "Ba₀.₅Sr₀.₅TiO₃": 25.6}, "atoms_held": [1, 3, 6, 8, 11, 14, 17, 20, 23, 26, 29, 31, 34, 36, 39, 42, 45, 48, 51, 53, 56, 59, 63, 66, 70, 73, 76, 79, 82, 85, 89, 92, 95, 98, 102, 105, 108, 111, 115, 118], "structure_before_relaxing_A": {"symbols": ["O", "O", "O", "O", "O", "O", "O", "O", "O", "O", "O", "O", "O", "O", "O", "O", "O", "O", "O", "O", "O", "O", "O", "O", "O", "O", "O", "O", "O", "O", "O", "O", "O", "Ta", "Ta", "Ta", "Ta", "Ta", "Ta", "Ta", "Ta", "Ta", "Ta", "Ta", "Ag", "Ag", "Ag", "Ag", "Ag", "Ag", "Ag", "Ag", "Ag", "Ag", "Ag", "O", "O", "O", "O", "O", "O", "O", "O", "O", "O", "O", "O", "O", "O", "O", "O", "O", "O", "O", "O", "O", "O", "O", "O", "O", "O", "O", "O", "O", "O", "O", "O", "O", "O", "O", "O", "O", "O", "O", "Ti", "Ti", "Ti", "Ti", "Ti", "Ti", "Ti", "Ti", "Ti", "Ti", "Ti", "Ti", "Ti", "Ba", "Ba", "Ba", "Sr", "Sr", "Sr", "Ba", "Ba", "Ba", "Ba", "Sr", "Sr", "Sr"], "cell": [[5.601, 0.0, 0.0], [0.0, 5.601, 0.0], [0.0, 0.282975, 47.120267]], "positions": [[1.288426, 1.793656, 46.883835], [1.288426, 1.613581, 7.580333], [1.288426, 1.716481, 15.397098], [4.088926, 1.392719, 8.053197], [4.088926, 1.495619, 15.869962], [1.512074, 4.594156, 46.883835], [1.512074, 4.414081, 7.580333], [1.512074, 4.516981, 15.397098], [4.312574, 4.193219, 8.053197], [4.312574, 4.296119, 15.869962], [0.339712, 0.025725, 1.954191], [0.339712, 0.128625, 9.770956], [0.339712, 0.231525, 17.587721], [2.460788, 2.826225, 1.954191], [2.460788, 2.929125, 9.770956], [2.460788, 3.032025, 17.587721], [1.512074, 1.341269, 4.144815], [1.512074, 1.444169, 11.96158], [1.512074, 1.547069, 19.778345], [4.312574, 1.562131, 3.671951], [4.312574, 1.665031, 11.488716], [4.312574, 1.767931, 19.305481], [1.288426, 4.141769, 4.144815], [1.288426, 4.244669, 11.96158], [1.288426, 4.347569, 19.778345], [4.088926, 4.362631, 3.671951], [4.088926, 4.465531, 11.488716], [4.088926, 4.568431, 19.305481], [5.261288, 0.077175, 5.862574], [5.261288, 0.180075, 13.679339], [3.140212, 2.877675, 5.862574], [3.140212, 2.980575, 13.679339], [3.140212, 3.083475, 21.496104], [0.0, 0.0, -0.0], [0.0, 0.1029, 7.816765], [0.0, 0.2058, 15.63353], [2.8005, 2.9034, 7.816765], [2.8005, 3.0063, 15.63353], [0.0, 0.05145, 3.908383], [0.0, 0.15435, 11.725148], [0.0, 0.25725, 19.541913], [2.8005, 2.85195, 3.908383], [2.8005, 2.95485, 11.725148], [2.8005, 3.05775, 19.541913], [2.805742, 0.025725, 1.954191], [2.805742, 0.128625, 9.770956], [2.805742, 0.231525, 17.587721], [5.595758, 2.826225, 1.954191], [5.595758, 2.929125, 9.770956], [5.595758, 3.032025, 17.587721], [2.795258, 0.077175, 5.862574], [2.795258, 0.180075, 13.679339], [0.005242, 2.877675, 5.862574], [0.005242, 2.980575, 13.679339], [0.005242, 3.083475, 21.496104], [1.378511, 1.704967, 23.467072], [1.378511, 1.704967, 31.35143], [1.378511, 1.704967, 39.235788], [4.222623, 1.705098, 23.467465], [4.222623, 1.705098, 31.351823], [4.222623, 1.705098, 39.236181], [4.222623, 1.422123, 0.000272], [1.378377, 4.461852, 23.466921], [1.378377, 4.461852, 31.351279], [1.378377, 4.461852, 39.235637], [4.222489, 4.461983, 23.467314], [4.222489, 4.461983, 31.351672], [4.222489, 4.461983, 39.23603], [4.222489, 4.179008, 0.000121], [0.000246, 0.282827, 25.438283], [0.000246, 0.282827, 33.322641], [0.000246, 0.282827, 41.206999], [2.800159, 3.083578, 25.438283], [2.800159, 3.083578, 33.322641], [2.800159, 3.083578, 41.206999], [1.378511, 1.704967, 27.409493], [1.378511, 1.704967, 35.293851], [1.378511, 1.704967, 43.178209], [4.222623, 1.705098, 27.4091], [4.222623, 1.705098, 35.293458], [4.222623, 1.705098, 43.177816], [1.378377, 4.461852, 27.409644], [1.378377, 4.461852, 35.294002], [1.378377, 4.461852, 43.17836], [4.222489, 4.461983, 27.409251], [4.222489, 4.461983, 35.293609], [4.222489, 4.461983, 43.177967], [5.600754, 0.283123, 21.496104], [5.600754, 0.283123, 29.380462], [5.600754, 0.283123, 37.26482], [5.600754, 0.283123, 45.149178], [2.800841, 3.083372, 29.380462], [2.800841, 3.083372, 37.26482], [2.800841, 3.083372, 45.149178], [-0.0, 0.282975, 23.467193], [-0.0, 0.282975, 31.351551], [-0.0, 0.282975, 39.235909], [2.8005, 3.083475, 23.467193], [2.8005, 3.083475, 31.351551], [2.8005, 3.083475, 39.235909], [2.8005, 2.8005, -0.0], [-0.0, 0.282975, 27.409372], [-0.0, 0.282975, 35.29373], [-0.0, 0.282975, 43.178088], [2.8005, 3.083475, 27.409372], [2.8005, 3.083475, 35.29373], [2.8005, 3.083475, 43.178088], [2.800524, 0.282977, 25.438283], [2.800524, 0.282977, 33.322641], [2.800524, 0.282977, 41.206999], [4.8e-05, 3.083474, 25.438283], [4.8e-05, 3.083474, 33.322641], [4.8e-05, 3.083474, 41.206999], [2.800476, 0.282973, 21.496104], [2.800476, 0.282973, 29.380462], [2.800476, 0.282973, 37.26482], [2.800476, 0.282973, 45.149178], [5.600952, 3.083476, 29.380462], [5.600952, 3.083476, 37.26482], [5.600952, 3.083476, 45.149178]]}, "structure_after_relaxing_A": {"symbols": ["O", "O", "O", "O", "O", "O", "O", "O", "O", "O", "O", "O", "O", "O", "O", "O", "O", "O", "O", "O", "O", "O", "O", "O", "O", "O", "O", "O", "O", "O", "O", "O", "O", "Ta", "Ta", "Ta", "Ta", "Ta", "Ta", "Ta", "Ta", "Ta", "Ta", "Ta", "Ag", "Ag", "Ag", "Ag", "Ag", "Ag", "Ag", "Ag", "Ag", "Ag", "Ag", "O", "O", "O", "O", "O", "O", "O", "O", "O", "O", "O", "O", "O", "O", "O", "O", "O", "O", "O", "O", "O", "O", "O", "O", "O", "O", "O", "O", "O", "O", "O", "O", "O", "O", "O", "O", "O", "O", "O", "Ti", "Ti", "Ti", "Ti", "Ti", "Ti", "Ti", "Ti", "Ti", "Ti", "Ti", "Ti", "Ti", "Ba", "Ba", "Ba", "Sr", "Sr", "Sr", "Ba", "Ba", "Ba", "Ba", "Sr", "Sr", "Sr"], "cell": [[5.601, 0.0, 0.0], [0.0, 5.601, 0.0], [0.0, 0.282975, 47.120267]], "positions": [[1.381184, 1.711157, 46.957767], [1.288426, 1.613581, 7.580333], [1.242866, 1.756997, 15.4225], [4.088926, 1.392719, 8.053197], [4.038808, 1.437289, 15.855774], [1.377478, 4.454499, 46.965107], [1.512074, 4.414081, 7.580333], [1.562484, 4.557366, 15.392495], [4.312574, 4.193219, 8.053197], [4.374209, 4.231079, 15.834985], [0.286181, 0.010122, 1.978439], [0.339712, 0.128625, 9.770956], [0.276601, 0.23254, 17.570713], [2.54334, 2.785309, 1.951529], [2.460788, 2.929125, 9.770956], [2.530181, 3.110517, 17.565674], [1.561824, 1.306173, 4.134302], [1.512074, 1.444169, 11.96158], [1.505907, 1.562218, 19.613404], [4.376795, 1.613104, 3.700796], [4.312574, 1.665031, 11.488716], [4.284731, 1.765774, 19.399997], [1.255184, 4.101162, 4.115577], [1.288426, 4.244669, 11.96158], [1.280505, 4.359215, 19.719365], [4.044424, 4.427692, 3.683631], [4.088926, 4.465531, 11.488716], [4.054837, 4.613311, 19.412669], [5.261081, 0.070565, 5.869719], [5.261288, 0.180075, 13.679339], [3.130345, 2.879952, 5.863733], [3.140212, 2.980575, 13.679339], [2.946504, 3.057699, 21.496877], [-0.049823, -0.005779, 0.063389], [0.0, 0.1029, 7.816765], [0.012363, 0.098469, 15.622534], [2.8005, 2.9034, 7.816765], [2.797719, 2.904398, 15.625553], [0.079789, 0.088381, 3.948904], [0.0, 0.15435, 11.725148], [-0.005841, 0.230615, 19.53524], [2.879949, 2.906917, 3.884417], [2.8005, 2.95485, 11.725148], [2.777984, 3.034703, 19.534745], [2.835206, 0.08521, 1.913121], [2.805742, 0.128625, 9.770956], [2.796253, 0.180715, 17.549853], [5.586947, 2.840707, 1.888271], [5.595758, 2.929125, 9.770956], [5.592983, 2.977088, 17.596581], [2.80919, 0.088657, 5.874279], [2.795258, 0.180075, 13.679339], [0.016601, 2.878368, 5.8592], [0.005242, 2.980575, 13.679339], [-0.047666, 3.063571, 21.737586], [1.435744, 1.694724, 23.510956], [1.378511, 1.704967, 31.35143], [1.33701, 1.697241, 39.224934], [4.240914, 1.662653, 23.573675], [4.222623, 1.705098, 31.351823], [4.184545, 1.713497, 39.243412], [4.196308, 1.405231, 0.056251], [1.438952, 4.457637, 23.495259], [1.378377, 4.461852, 31.351279], [1.332717, 4.473945, 39.227703], [4.255069, 4.482683, 23.555708], [4.222489, 4.461983, 31.351672], [4.18727, 4.460736, 39.242812], [4.19946, 4.192657, 0.060425], [0.02311, 0.272683, 25.468739], [0.000246, 0.282827, 33.322641], [0.007548, 0.30537, 41.211496], [2.779463, 3.082964, 25.46452], [2.800159, 3.083578, 33.322641], [2.751994, 3.092704, 41.193171], [1.337978, 1.695101, 27.439403], [1.378511, 1.704967, 35.293851], [1.383495, 1.740565, 43.203726], [4.184778, 1.710792, 27.424022], [4.222623, 1.705098, 35.293458], [4.215063, 1.74152, 43.139017], [1.33772, 4.466395, 27.443853], [1.378377, 4.461852, 35.294002], [1.359552, 4.497048, 43.198716], [4.185673, 4.44978, 27.428603], [4.222489, 4.461983, 35.293609], [4.227518, 4.498426, 43.14064], [5.529014, 0.32228, 21.493092], [5.587522, 0.282927, 29.395819], [5.600754, 0.283123, 37.26482], [5.532302, 0.29907, 45.154341], [2.784758, 3.080489, 29.392753], [2.800841, 3.083372, 37.26482], [2.888965, 3.093441, 45.13257], [-0.100255, 0.275053, 23.521716], [0.0, 0.282975, 31.351551], [0.070921, 0.270335, 39.219433], [2.702465, 3.066782, 23.514742], [2.8005, 3.083475, 31.351551], [2.876229, 3.073039, 39.250475], [2.68468, 2.795524, 0.059746], [0.077174, 0.27627, 27.43292], [0.0, 0.282975, 35.29373], [-0.007774, 0.196319, 43.141868], [2.880929, 3.077142, 27.432181], [2.8005, 3.083475, 35.29373], [2.80431, 3.004031, 43.20663], [2.795748, 0.273509, 25.482872], [2.800524, 0.282977, 33.322641], [2.810109, 0.266005, 41.200502], [-0.007795, 3.07665, 25.44529], [4.8e-05, 3.083474, 33.322641], [0.030181, 3.043916, 41.19895], [2.778373, 0.253033, 21.60724], [2.814791, 0.28061, 29.3983], [2.800476, 0.282973, 37.26482], [2.783946, 0.266485, 45.128876], [5.630073, 3.080624, 29.397583], [5.600952, 3.083476, 37.26482], [5.561036, 3.055506, 45.11831]]}}, "run_times": ["r²SCAN relaxation of a strained layer in the DFT code, 4 runs (20 atoms): 18 to 68 s each on 16 vCPUs (AMD EPYC, Intel Xeon).", "r²SCAN bands and permittivity of a strained layer in the DFT code, 2 runs (20 atoms): 58 to 245 s each on 16 vCPUs (AMD EPYC, Intel Xeon).", "r²SCAN, HSE06, dielectric-dependent hybrid and spin–orbit levels of a strained layer in the DFT code, 2 runs (20 atoms): 108 to 296 s each on 16 vCPUs (AMD EPYC, Intel Xeon).", "r²SCAN relaxation of the superlattice (120 atoms): 1,116 s on 16 vCPUs (Intel Xeon)."]}